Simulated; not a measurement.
{"formula": "Ca3NS", "space_group": "C2/c", "property": "effective masses", "method": {"name": "r²SCAN without spin–orbit coupling or phonons, as the bare bands' conductivity masses, averaged over each edge's carriers at 300 K", "program": "The DFT code and BoltzTraP2 26.3.1", "known_error": "We have no test on magnets or on bands as narrow as its holes', whose masses depend strongly on the functional, and whose real carriers often hop as small polarons."}, "notes": ["A carrier's mass is the harmonic mean over directions.", "The distance to the next band is the least at one k-point, among the states within 0.1 eV of the edge.", "The masses are averaged over magnetic domains.", "The moments are held in their order, which a real crystal may have lost at 300 K. Another order, even of nearly the same energy, can halve or double a heavy mass.", "The remaining notes are on the crystal's structure and ground state.", "r²SCAN can choose the wrong magnetic order, or give one to a crystal that really has none."], "values": {"electron_mass_mₑ": 2.4, "electron_masses_by_direction_mₑ": {"at 20° from [101]": 1.8, "along b": 2.8, "at 16° from [10−1]": 3.0}, "electron_density_of_states_mass_mₑ": 2.2, "effective_density_of_conduction_states_at_300_K_per_cm3": 7.9e+19, "distance_to_the_next_conduction_band_of_its_spin_eV": 0.18, "hole_mass_mₑ": 7.1, "hole_masses_by_direction_mₑ": {"at 3° from the normal to the bc plane": 4.9, "along b": 5.8, "at 3° from c": 23}, "hole_density_of_states_mass_mₑ": 6.3, "effective_density_of_valence_states_at_300_K_per_cm3": 4e+20, "distance_to_the_next_valence_band_of_its_spin_eV": 0.03}, "structure": {"cell": {"a": 12.832, "b": 11.169, "c": 6.576, "beta": 98.31}, "sites": [["Ca", "8f", 0.136, 0.0714, 0.137], ["Ca", "8f", 0.1422, 0.2465, 0.5954], ["Ca", "8f", 0.1477, 0.4382, 0.1748], ["N", "8f", 0.2496, 0.4182, 0.5094], ["S", "4e", 0, 0.2634, 0.25], ["S", "4e", 0, 0.9023, 0.25]], "relaxed_in": "r²SCAN", "starting_structure": "a calculated one from the Alexandria database"}, "ground_state": {"method": "r²SCAN", "program": "dft", "energy_above_hull_meV_per_atom": 79, "magnetic_order": "antiferromagnetic"}, "notes_on_the_results": {"notes": ["The magnetic cell is twice as large as the crystal's primitive cell. That folds the bands, so the next band can be the same one, brought from another wavevector.", "The remaining notes are on the crystal's structure and ground state.", "Each spin is spread over several atoms or lies between them. The spin density's absolute value adds up to 0.75 μB per formula unit, and the moments within atomic spheres, without their signs, to 0.08. The state that counts as parallel spins has a net moment of 0.50 μB per formula unit, though part of that state's own spin density is opposed, so that its absolute value adds up to 0.79."]}, "run_times": {"this_property": ["r²SCAN single point with band energies, 5 runs (40 atoms, 48 k-points, spin-polarised): from 3.2 min (bands at 31 k-points) to 21 min (bands at 320 k-points) on 16 vCPUs (Intel Xeon), summing to 58 min.", "BoltzTraP2, band interpolation and Boltzmann transport (40 atoms, 14 bands, 395 irreducible k-points): 7 s on 16 vCPUs (AMD EPYC).", "Together these used 16 vCPU-hours."]}}